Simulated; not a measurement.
{"material": "amorphous B₀.₆Ti₀.₄O₁.₄₆N₀.₁₆ on InP", "family": "amorphous insulators on silicon, germanium and other cubic channels", "design": {"channel": "InP", "host": "B", "guest": "Ti", "share": 0.4, "nitrogen": 0.1}, "what": "one cell of amorphous B₀.₆Ti₀.₄O₁.₄₆N₀.₁₆", "formula": "Ti18B27N7O66", "method": "Quenched from the melt with the learned potential PET-MAD, which also gave the vibrations, and relaxed with its cell in r²SCAN (our DFT code). The gap with vibrations is from one snapshot, so its difference from the gap at rest is noisy. A gap is at Γ. It passes over one filled level for every 20 anions, and up to as many empty ones that are spread over fewer than ten atoms. The optical permittivity is from r²SCAN in VASP.", "check_against_measurements": {"summary": "This method failed its check, against internal photoemission from one group on 12 channels and photoemission from seven groups on silicon. Between channels, a change in the insulator's conduction edge over the channel's valence edge was 0.68 eV off (root mean square), where 0.5 was allowed and predicting no change gives 0.70. A change of insulator was 0.69 eV off for electrons, against 0.64, and 0.87 for holes, against 0.92. Without silica, both were about twice as far off as predicting no change. Against internal photoemission, the conduction edges of insulators other than silica lay 0.5 eV too low on silicon, on average, and 0.5 eV too high on germanium. Barriers for holes were 0.7 eV too high on average, and Al₂O₃'s and HfO₂'s on silicon 0.9 to 2.3 eV too high. Nine of the alloy channels weren't compared, SiGe among them. The channel's gap, which the barrier for electrons subtracts, is unchecked, as are the density, the permittivity and the bonds.", "properties": {}}, "caveats": ["By our own rule, a cell is partly crystallised if its cations' strongest Bragg peak is over half a perfect crystal's. Glassy ones have 0.15 to 0.4 of it, and some lie between.", "The hybrid's gaps of these glasses can miss those of real films by about 2 eV either way. Silica's is 9.9 eV against a measured 8.9 (Afanas'ev and Stesmans, 2000)."], "quench_ps": 13.8, "partly_crystallised": false, "density_g_cm3": 2.235, "optical_permittivity_zz": 3.049, "gap_ev": {"r2scan": 3.23, "hse06": 4.373, "dielectric_dependent_pbe0": 5.883, "dielectric_dependent_pbe0_with_vibrations": 5.448}, "cations": {"B": {"anions_around": 2.963, "median_bond_angstrom": 1.369}, "Ti": {"anions_around": 4.944, "median_bond_angstrom": 1.863}}, "largest_force_left_ev_angstrom": 0.051, "structure_from_learned_potential": {"lattice_angstrom": [[11.983, 0.0, 0.0], [0.0, 11.983, 0.0], [0.0, 0.0, 11.983]], "sites_fractional": [["O", 0.6809, 0.4862, 0.7321], ["Ti", 0.6089, 0.5958, 0.6502], ["O", 0.7451, 0.7168, 0.2964], ["O", 0.007, 0.9128, 0.7428], ["O", 0.5309, 0.3617, 0.964], ["N", 0.0513, 0.2469, 0.9247], ["B", 0.9897, 0.8041, 0.777], ["B", 0.393, 0.8756, 0.5166], ["Ti", 0.9206, 0.0342, 0.7179], ["O", 0.5817, 0.0158, 0.6885], ["O", 0.7149, 0.7091, 0.9199], ["B", 0.5097, 0.1423, 0.2245], ["B", 0.8018, 0.8099, 0.2706], ["O", 0.4165, 0.2574, 0.6546], ["B", 0.8306, 0.4898, 0.0155], ["B", 0.3409, 0.3339, 0.6246], ["B", 0.2811, 0.9413, 0.2355], ["B", 0.2847, 0.1586, 0.9293], ["B", 0.762, 0.1973, 0.5484], ["O", 0.7566, 0.3256, 0.831], ["O", 0.255, 0.2957, 0.5525], ["O", 0.5933, 0.7329, 0.1008], ["B", 0.2543, 0.7876, 0.3875], ["O", 0.6679, 0.1476, 0.5117], ["B", 0.6719, 0.2489, 0.8211], ["O", 0.5428, 0.5626, 0.2714], ["O", 0.5213, 0.8077, 0.3114], ["B", 0.7638, 0.3848, 0.4354], ["Ti", 0.1187, 0.1964, 0.5594], ["O", 0.127, 0.6604, 0.0217], ["O", 0.8208, 0.5976, 0.0599], ["O", 0.4038, 0.1721, 0.26], ["Ti", 0.0297, 0.3977, 0.9942], ["O", 0.0288, 0.4634, 0.8598], ["Ti", 0.5489, 0.025, 0.8355], ["B", 0.767, 0.6182, 0.956], ["O", 0.1341, 0.0882, 0.4529], ["O", 0.0904, 0.8432, 0.0963], ["O", 0.484, 0.0296, 0.9896], ["O", 0.7384, 0.9065, 0.2426], ["Ti", 0.5492, 0.47, 0.3915], ["B", 0.4906, 0.2314, 0.737], ["N", 0.5853, 0.5506, 0.5103], ["O", 0.796, 0.9345, 0.6919], ["O", 0.3426, 0.4452, 0.6471], ["N", 0.8004, 0.3064, 0.5227], ["N", 0.8742, 0.9743, 0.0914], ["O", 0.9147, 0.8147, 0.2654], ["O", 0.188, 0.821, 0.9274], ["B", 0.9725, 0.1697, 0.9004], ["Ti", 0.567, 0.9393, 0.3682], ["O", 0.8467, 0.4683, 0.4257], ["O", 0.8238, 0.124, 0.6167], ["O", 0.2318, 0.2446, 0.317], ["O", 0.165, 0.6266, 0.2099], ["O", 0.5654, 0.0637, 0.2812], ["N", 0.7759, 0.5062, 0.91], ["O", 0.441, 0.8339, 0.6109], ["Ti", 0.6949, 0.0124, 0.59], ["B", 0.0327, 0.4173, 0.7542], ["Ti", 0.5439, 0.7095, 0.9601], ["O", 0.2367, 0.2199, 0.8395], ["Ti", 0.7381, 0.8017, 0.7782], ["O", 0.4138, 0.7882, 0.9653], ["O", 0.2766, 0.7426, 0.7676], ["B", 0.1889, 0.5982, 0.3171], ["O", 0.0501, 0.0167, 0.2842], ["O", 0.0802, 0.735, 0.7853], ["O", 0.041, 0.3009, 0.4878], ["O", 0.893, 0.4039, 0.0558], ["O", 0.2462, 0.0497, 0.2911], ["O", 0.4178, 0.4396, 0.8255], ["O", 0.9704, 0.4535, 0.669], ["O", 0.6716, 0.3764, 0.3734], ["O", 0.5153, 0.5602, 0.9515], ["B", 0.1353, 0.2623, 0.8332], ["B", 0.407, 0.4989, 0.7283], ["B", 0.1339, 0.7755, 0.0184], ["Ti", 0.262, 0.3693, 0.4029], ["N", 0.6566, 0.1569, 0.8988], ["O", 0.6753, 0.9201, 0.4739], ["B", 0.1368, 0.5868, 0.1079], ["Ti", 0.9269, 0.3945, 0.5316], ["O", 0.4017, 0.4001, 0.3986], ["B", 0.7687, 0.9717, 0.1504], ["O", 0.4579, 0.5982, 0.7094], ["B", 0.737, 0.4403, 0.8187], ["O", 0.548, 0.2021, 0.1364], ["O", 0.442, 0.9582, 0.4553], ["O", 0.3301, 0.9463, 0.1387], ["B", 0.4888, 0.4559, 0.9157], ["Ti", 0.6017, 0.6983, 0.2449], ["O", 0.6889, 0.0343, 0.0986], ["B", 0.1327, 0.0516, 0.3468], ["O", 0.3497, 0.217, 0.0027], ["N", 0.8985, 0.095, 0.8688], ["Ti", 0.7583, 0.0441, 0.9624], ["O", 0.2593, 0.0499, 0.9402], ["O", 0.5624, 0.7713, 0.809], ["O", 0.2477, 0.8492, 0.2909], ["O", 0.1849, 0.49, 0.3548], ["Ti", 0.986, 0.9166, 0.1781], ["O", 0.121, 0.4747, 0.0858], ["O", 0.4105, 0.9394, 0.8149], ["O", 0.8864, 0.7676, 0.8041], ["B", 0.2991, 0.1593, 0.2868], ["O", 0.4581, 0.163, 0.822], ["Ti", 0.4199, 0.7982, 0.7554], ["B", 0.1834, 0.7651, 0.8241], ["O", 0.6856, 0.9383, 0.8823], ["O", 0.7074, 0.7175, 0.661], ["O", 0.1056, 0.3262, 0.7407], ["Ti", 0.504, 0.212, 0.9926], ["O", 0.2189, 0.6794, 0.3907], ["O", 0.0414, 0.1234, 0.6621], ["O", 0.5979, 0.2688, 0.7333], ["O", 0.2927, 0.8299, 0.4847], ["Ti", 0.3642, 0.9405, 0.9817]]}, "structure_after_r2scan": {"lattice_angstrom": [[12.323, -0.365, 0.011], [-0.365, 11.699, -0.035], [0.011, -0.035, 11.903]], "sites_fractional": [["O", 0.6537, 0.5023, 0.7617], ["Ti", 0.5943, 0.6139, 0.6781], ["O", 0.7176, 0.7177, 0.2995], ["O", 0.9987, 0.9331, 0.7631], ["O", 0.5124, 0.347, 0.9637], ["N", 0.0512, 0.264, 0.9279], ["B", 0.9794, 0.8204, 0.7928], ["B", 0.406, 0.8798, 0.5161], ["Ti", 0.9182, 0.0513, 0.7237], ["O", 0.5858, 0.0168, 0.6886], ["O", 0.704, 0.7207, 0.9253], ["B", 0.5115, 0.1294, 0.2329], ["B", 0.7783, 0.8113, 0.2677], ["O", 0.4039, 0.2423, 0.6559], ["B", 0.8572, 0.5285, 0.0063], ["B", 0.3354, 0.3173, 0.6188], ["B", 0.2509, 0.9131, 0.2174], ["B", 0.2736, 0.1335, 0.9285], ["B", 0.7713, 0.2258, 0.5629], ["O", 0.7335, 0.3393, 0.8451], ["O", 0.2596, 0.277, 0.5349], ["O", 0.5685, 0.7292, 0.1007], ["B", 0.2687, 0.7882, 0.3796], ["O", 0.676, 0.175, 0.527], ["B", 0.6504, 0.2577, 0.8292], ["O", 0.5204, 0.5697, 0.2955], ["O", 0.5127, 0.825, 0.3165], ["B", 0.7908, 0.4204, 0.4493], ["Ti", 0.115, 0.1883, 0.5335], ["O", 0.1175, 0.6449, 0.0569], ["O", 0.847, 0.641, 0.0453], ["O", 0.4057, 0.0833, 0.253], ["Ti", 0.0532, 0.4216, 0.9914], ["O", 0.073, 0.486, 0.8556], ["Ti", 0.5373, 0.0165, 0.8312], ["B", 0.7744, 0.643, 0.9537], ["O", 0.123, 0.0852, 0.4185], ["O", 0.059, 0.8356, 0.0723], ["O", 0.4708, 0.0129, 0.9914], ["O", 0.7206, 0.9095, 0.2396], ["Ti", 0.5635, 0.4798, 0.4125], ["B", 0.4765, 0.2242, 0.7401], ["N", 0.569, 0.5602, 0.5384], ["O", 0.7959, 0.9501, 0.6967], ["O", 0.3346, 0.4308, 0.6442], ["N", 0.8157, 0.3377, 0.537], ["N", 0.8489, 0.9716, 0.0802], ["O", 0.8876, 0.8154, 0.2559], ["O", 0.1929, 0.7903, 0.9393], ["B", 0.9642, 0.1909, 0.9065], ["Ti", 0.581, 0.9541, 0.3756], ["O", 0.8854, 0.4932, 0.4325], ["O", 0.8274, 0.1492, 0.6286], ["O", 0.2762, 0.2264, 0.2899], ["O", 0.2404, 0.6141, 0.2041], ["O", 0.5882, 0.0907, 0.3006], ["N", 0.7865, 0.5283, 0.9103], ["O", 0.4256, 0.8116, 0.6049], ["Ti", 0.6999, 0.0331, 0.594], ["B", 0.0711, 0.4307, 0.7526], ["Ti", 0.5388, 0.6989, 0.9539], ["O", 0.2223, 0.1979, 0.8474], ["Ti", 0.7346, 0.8114, 0.781], ["O", 0.4078, 0.7614, 0.9423], ["O", 0.2537, 0.7411, 0.7588], ["B", 0.2566, 0.5871, 0.314], ["O", 0.0301, 0.0191, 0.2505], ["O", 0.0633, 0.7493, 0.7967], ["O", 0.0443, 0.3014, 0.4751], ["O", 0.9231, 0.4503, 0.048], ["O", 0.2225, 0.0314, 0.2549], ["O", 0.4001, 0.4225, 0.8277], ["O", 0.017, 0.4678, 0.6637], ["O", 0.699, 0.4248, 0.3905], ["O", 0.5069, 0.547, 0.9512], ["B", 0.1384, 0.2619, 0.839], ["B", 0.3885, 0.4867, 0.7328], ["B", 0.1217, 0.7588, 0.0261], ["Ti", 0.3072, 0.3445, 0.39], ["N", 0.6384, 0.159, 0.9034], ["O", 0.6959, 0.942, 0.4724], ["B", 0.1756, 0.5722, 0.1195], ["Ti", 0.9558, 0.4087, 0.5323], ["O", 0.4438, 0.3639, 0.4139], ["B", 0.7502, 0.9753, 0.1452], ["O", 0.4301, 0.5962, 0.7235], ["B", 0.7236, 0.4561, 0.8347], ["O", 0.5269, 0.2039, 0.1473], ["O", 0.4765, 0.9679, 0.483], ["O", 0.3035, 0.9006, 0.1236], ["B", 0.4736, 0.4404, 0.9152], ["Ti", 0.5758, 0.7064, 0.2498], ["O", 0.6775, 0.0445, 0.0991], ["B", 0.1162, 0.046, 0.3122], ["O", 0.3377, 0.1902, 0.0075], ["N", 0.8853, 0.1176, 0.8726], ["Ti", 0.7428, 0.0542, 0.9593], ["O", 0.255, 0.0187, 0.9273], ["O", 0.5584, 0.7514, 0.7914], ["O", 0.2128, 0.8309, 0.2895], ["O", 0.2501, 0.476, 0.3496], ["Ti", 0.9589, 0.9091, 0.1562], ["O", 0.1609, 0.4579, 0.0926], ["O", 0.4104, 0.9191, 0.8076], ["O", 0.8761, 0.7806, 0.8167], ["B", 0.3076, 0.1218, 0.2638], ["O", 0.4454, 0.1481, 0.822], ["Ti", 0.4041, 0.7693, 0.7502], ["B", 0.1704, 0.7605, 0.8275], ["O", 0.6684, 0.9391, 0.8818], ["O", 0.7139, 0.7217, 0.6634], ["O", 0.1271, 0.3304, 0.7459], ["Ti", 0.488, 0.1951, 1.0], ["O", 0.277, 0.6728, 0.3912], ["O", 0.0404, 0.1252, 0.645], ["O", 0.5795, 0.2739, 0.7403], ["O", 0.3106, 0.8648, 0.4552], ["Ti", 0.3542, 0.9141, 0.972]]}, "run_times": ["r²SCAN and HSE06 on the channel's crystal in our DFT code (8 atoms): 28 s on 16 vCPUs (AMD EPYC).", "melt, quench and vibrations of the glass with PET-MAD, 6 runs (118 atoms): 1,337 to 2,561 s each on 4 vCPUs (AMD EPYC, Intel Xeon).", "r²SCAN relaxation of the glass in our DFT code, 6 runs (118 atoms): 423 to 1,026 s each on 16 vCPUs (AMD EPYC, Intel Xeon).", "levels of the glass in our DFT code, once with HSE06 and twice with dielectric-dependent PBE0, 6 runs (118 atoms): 294 to 524 s each on 16 vCPUs (AMD EPYC, Intel Xeon).", "melt and quench of the insulator on the channel with PET-MAD, 10 runs (270 atoms): 681 to 2,494 s each on 16 vCPUs (AMD EPYC, Intel Xeon).", "r²SCAN relaxation of the stack in our DFT code, 10 runs (270 atoms): 243 to 855 s each on 16 vCPUs (AMD EPYC, Intel Xeon)."]}